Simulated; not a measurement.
{"formula": "TlAgHg2Cl8", "space_group": "P-1", "property": "band gap", "method": {"name": "HSE06, without phonons or spin–orbit coupling, but for the values that name the coupling", "program": "dft", "known_error": "In our tests on 80 compounds of Cu or Ag, HSE06 missed the measured gap by 0.35 eV on average, and was usually too narrow."}, "notes": ["The change that spin–orbit coupling makes to the gap is from HSE06 made self-consistent with it.", "In our tests on five halides of Tl or Pb, HSE06's gap with the coupling was 0.4 to 1.0 eV narrower than the measured one.", "Coordinates of k are in the reciprocal axes of the conventional cell."], "structure": {"cell": {"a": 6.235, "b": 6.593, "c": 7.79, "alpha": 92.82, "beta": 99.6, "gamma": 91.28}, "sites": [["Tl", "1a", 0, 0, 0], ["Ag", "1b", 0, 0, 0.5], ["Hg", "2i", 0.4853, 0.4919, 0.2548], ["Cl", "2i", 0.2313, 0.8588, 0.7823], ["Cl", "2i", 0.252, 0.8734, 0.2611], ["Cl", "2i", 0.2396, 0.3637, 0.0025], ["Cl", "2i", 0.2471, 0.3651, 0.5152]], "relaxed_in": "r²SCAN+rVV10", "starting_structure": "a calculated one from the Alexandria database"}, "values": {"band_gap_eV": 1.86, "gap_type": "indirect", "valence_top_at": "zone-boundary point k = (0.5, 0, 0)", "conduction_bottom_at": "Γ", "least_direct_gap_eV": 1.97, "least_direct_gap_at": "Γ", "band_gap_with_spin_orbit_eV": 1.87, "least_direct_gap_with_spin_orbit_eV": 1.98}, "ground_state": {"method": "r²SCAN+rVV10", "program": "dft", "energy_above_hull_meV_per_atom": 24, "band_gap_eV": 0.95, "band_gap_with_spin_orbit_eV": 0.95, "magnetic_order": "none"}, "run_times": {"this_property": ["HSE06 single point with band energies (12 atoms, 48 k-points, bands at 4 k-points): 31 s on 32 vCPUs (Intel Xeon).", "HSE06 single point with band energies (12 atoms, 18 k-points, bands at 1 k-point): 11 s on 16 vCPUs (Intel Xeon).", "HSE06+SOC single point with band energies (12 atoms, 18 k-points, bands at 1 k-point): 1.9 min on 16 vCPUs (Intel Xeon).", "Together these used 49 vCPU-minutes."]}}